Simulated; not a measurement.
{"material": "amorphous SiO₂/largely crystalline HfO₂ with an oxide layer of 75% Sn and 25% Ce", "family": "dipole layers between amorphous silica and largely crystalline hafnia", "design": {"dopant": "Sn", "codopant": "Ce", "share": 25}, "added_cations_1e14_per_cm2": {"Ce": 1.81, "Sn": 5.44}, "method": "Learned potentials made this structure. NEP89 quenched the two films, and PET-MAD relaxed them, and then, with every mass set to 25 u, melted the middle of the stack at 5000 K, held it at 3200 K for 4.5 ps, cooled it to 1400 K in 9 ps and then to 100 K, and relaxed it. r²SCAN at 500 eV (PAW, Γ point, dipole correction) then relaxed it for up to 12 steps, towards 0.12 eV/Å. Atoms tagged 0 stayed where the potentials put them, and those tagged 2 moved as one body. The undoped stacks' and crystalline oxides' values were calculated beforehand in the DFT code, with the same PAW files. A threshold shift is the vacuum step of a blank, which is the same stack with a layer of HfO₂, less this stack's.", "check_against_measurements": "This method missed its check: for six elements, differences between mean shifts were 0.32 V off, where 0.25 was allowed and predicting no change gives 0.44. That supports a large change's direction, and not its size. The other quantities are unchecked. No measured shift was compared for Ce. No measured shift was compared for Sn.", "limits": "There is no silicon channel, gate metal or fixed charge, and the layer was put at the interface by hand. The potentials have no explicit long-range electrostatics. PET-MAD's energies favour large dipoles more than r²SCAN's do, so it probably exaggerates differences between layers. The slab's free faces can set its gap. The melt's height is fixed by an assumed volume for each oxide, which the added thickness mostly repeats.", "note": "This is one small glass. Its step scatters from glass to glass by 0.6 to 1.2 V, depending on the layer, so only the mean of many is a prediction. A state's shares are as the DFT code divides it among the atoms, and another division would give other shares.", "zero_of_the_shifts": "The blank only adds HfO₂ to HfO₂, which should shift nothing, yet its vacuum step lies 0.26 ± 0.05 V from that of the stack with no layer, for an unknown cause. So the zero of these shifts is unsure by about that much, and those from the blank were mostly more negative than the measured ones. This layer's mean shift is negative from the blank and positive from the stack with no layer, so the calculation doesn't show which way it moves a threshold.", "threshold_shift_of_all_cells_V": {"mean": -0.17, "standard_error": 0.061, "cells": 120, "mean_from_the_stack_with_no_layer": 0.108}, "left_out_of_the_mean_because": "the gap was under 0.2 eV", "r2SCAN": {"vacuum_step_hafnia_less_silica_eV": -3.07, "slab_gap_eV": 0.028, "highest_filled_state_shares": {"O": 0.96, "Si": 0.04, "Hf": 0.0, "Sn": 0.0, "Ce": 0.0}, "lowest_empty_state_shares": {"O": 0.04, "Si": 0.0, "Hf": 0.0, "Sn": 0.0, "Ce": 0.96}, "threshold_shift_V": 2.296, "largest_force_left_eV_per_angstrom": 0.075, "dopants": {"Ce": {"effective_coordination_number": 4.42, "oxygen_bond_angstrom": 2.204, "share_of_its_oxygens_on_Si": 0.56, "share_of_its_oxygens_on_Hf": 0.44}, "Sn": {"effective_coordination_number": 5.24, "oxygen_bond_angstrom": 2.041, "share_of_its_oxygens_on_Si": 0.36, "share_of_its_oxygens_on_Hf": 0.61}}, "Si_O_Si_bridges": 41, "oxygens_on_one_Si": 14, "O_O_bonds": 0}, "structure_from_the_learned_potentials": {"cell_angstrom": [10.5, 10.5, 29.0], "elements": "O O O O O O Si O O O O Si O Si O O O O O O Si Si O O O Si O O Si Si O O Si O O O Si Si O O O Si O Si O Si O O O O O Si Si Si O O Si Si O Si O Si O Si O O O Si O O O Si O O O Hf O O O Hf Hf Hf O O O Hf Hf O O O O O O O O O O O Hf O O Hf O Hf O Hf O O Hf Hf O O Hf O O Hf Hf Hf O O O O O Hf Hf Hf O O O O O O Hf O O O Hf Hf O O Hf Hf O O O O Sn Sn Sn O Ce O Sn Sn O O Ce O O O Sn O O O O O O O", "tags": "100011010110110101000100011010111101001101001011100110001101101100100010121122221211212212122221111112212112212121122112222121111212211211122212111111111111111111111111", "positions_angstrom": [[2.351, 4.192, 14.555], [0.661, 9.747, 8.044], [6.392, 0.08, 5.779], [7.056, 6.276, 7.668], [3.096, 9.295, 11.939], [6.548, 4.249, 9.45], [3.548, 4.322, 8.29], [0.417, 5.686, 13.553], [1.014, 5.761, 5.421], [6.762, 6.548, 12.032], [1.212, 7.541, 11.915], [2.032, 4.522, 5.72], [2.354, 4.645, 11.955], [6.968, 9.476, 9.777], [0.21, 8.219, 5.926], [8.756, 2.326, 9.41], [8.786, 9.761, 6.768], [3.475, 5.327, 9.532], [6.623, 9.384, 8.193], [3.448, 2.837, 8.938], [7.683, 5.137, 8.599], [2.611, 7.935, 11.228], [4.848, 4.446, 7.321], [6.923, 8.059, 5.843], [3.56, 4.6, 5.068], [8.006, 6.816, 11.023], [4.881, 4.226, 11.469], [0.083, 6.417, 7.832], [1.771, 9.806, 9.214], [8.781, 2.547, 7.793], [5.69, 4.581, 14.17], [2.153, 1.512, 15.419], [2.262, 0.198, 11.912], [6.896, 10.168, 16.101], [0.452, 0.403, 5.665], [0.555, 3.077, 12.986], [10.4, 6.648, 6.222], [6.131, 1.59, 6.346], [2.281, 8.323, 9.682], [9.189, 6.919, 12.155], [1.228, 3.154, 5.271], [1.404, 4.414, 13.247], [7.602, 1.926, 6.905], [0.953, 1.858, 6.232], [7.701, 8.13, 10.188], [5.069, 4.354, 5.714], [8.471, 5.768, 9.883], [5.662, 9.822, 10.687], [6.564, 2.06, 10.995], [2.431, 1.623, 6.841], [10.278, 2.245, 7.286], [9.699, 2.304, 13.406], [8.184, 1.58, 10.703], [3.51, 1.493, 8.033], [5.62, 2.829, 5.394], [5.017, 1.381, 7.499], [6.536, 1.072, 15.233], [6.373, 3.777, 10.992], [8.871, 6.285, 5.736], [3.63, 5.2, 11.123], [9.067, 1.725, 12.041], [7.275, 6.494, 6.077], [8.083, 0.061, 10.239], [0.07, 7.18, 12.965], [2.263, 4.556, 7.332], [8.531, 4.134, 7.661], [3.717, 6.78, 11.571], [10.399, 9.663, 6.598], [6.222, 5.468, 5.322], [3.064, 0.186, 8.842], [7.468, 1.926, 16.337], [7.186, 9.444, 6.658], [0.654, 9.607, 16.733], [4.035, 10.168, 23.92], [3.827, 1.213, 20.267], [9.19, 7.884, 19.758], [9.271, 2.522, 21.918], [7.531, 7.728, 23.874], [7.537, 10.171, 23.923], [5.782, 3.77, 23.502], [5.981, 3.128, 19.815], [7.533, 1.111, 22.398], [2.323, 4.287, 18.357], [4.31, 7.205, 17.214], [4.032, 2.476, 23.87], [9.362, 2.574, 19.871], [4.037, 6.356, 22.397], [9.284, 10.492, 22.109], [9.519, 6.565, 18.204], [4.031, 4.919, 23.928], [9.465, 1.651, 17.987], [2.277, 2.516, 21.917], [0.537, 4.915, 23.932], [9.279, 7.77, 21.917], [5.786, 10.493, 22.105], [5.658, 1.858, 18.348], [1.887, 6.873, 18.109], [2.584, 9.477, 18.682], [2.378, 2.76, 19.836], [0.593, 1.305, 20.162], [0.523, 6.566, 20.269], [5.786, 9.021, 23.495], [5.78, 2.519, 21.914], [3.987, 5.509, 18.46], [7.532, 4.92, 23.932], [5.909, 8.389, 16.574], [10.249, 8.311, 14.083], [0.527, 2.473, 23.873], [9.281, 3.77, 23.507], [2.515, 8.343, 16.63], [5.785, 5.24, 22.113], [4.079, 9.791, 16.6], [7.534, 6.359, 22.402], [3.741, 6.641, 20.139], [8.001, 3.905, 19.315], [2.288, 9.018, 23.495], [0.538, 6.353, 22.4], [7.352, 0.534, 18.104], [8.868, 3.451, 14.268], [2.293, 7.765, 21.91], [7.526, 2.477, 23.875], [4.041, 7.726, 23.868], [9.285, 5.243, 22.12], [2.154, 7.897, 19.894], [4.034, 1.107, 22.395], [0.566, 5.345, 18.51], [0.422, 9.058, 19.937], [7.563, 1.456, 20.122], [8.079, 4.81, 16.513], [0.542, 7.724, 23.867], [5.85, 4.906, 18.674], [2.285, 5.238, 22.11], [9.285, 9.022, 23.5], [0.412, 3.866, 19.867], [2.434, 6.842, 15.377], [0.535, 10.165, 23.926], [2.34, 3.232, 16.388], [0.34, 10.472, 18.538], [2.514, 1.703, 18.047], [2.282, 10.49, 22.106], [0.533, 1.105, 22.4], [2.283, 3.769, 23.503], [3.983, 4.43, 16.597], [5.786, 7.768, 21.91], [6.898, 1.146, 13.654], [3.568, 1.171, 12.377], [0.492, 10.074, 14.686], [4.13, 0.372, 18.44], [9.072, 3.101, 16.246], [1.129, 0.393, 13.012], [4.178, 5.827, 14.903], [5.037, 9.798, 13.889], [5.511, 0.412, 12.304], [7.625, 5.694, 18.261], [6.069, 7.088, 15.063], [0.365, 3.886, 16.832], [7.458, 5.473, 13.766], [9.817, 1.241, 14.71], [7.766, 6.559, 20.222], [7.165, 7.541, 17.735], [3.636, 0.365, 14.792], [4.087, 3.838, 19.998], [1.353, 0.174, 10.55], [8.864, 9.713, 18.731], [2.344, 9.313, 14.807], [7.528, 4.13, 12.042], [5.027, 1.626, 15.49], [5.849, 9.78, 18.528]]}, "structure_after_r2SCAN": {"cell_angstrom": [10.5, 10.5, 29.0], "elements": "O O O O O O Si O O O O Si O Si O O O O O O Si Si O O O Si O O Si Si O O Si O O O Si Si O O O Si O Si O Si O O O O O Si Si Si O O Si Si O Si O Si O Si O O O Si O O O Si O O O Hf O O O Hf Hf Hf O O O Hf Hf O O O O O O O O O O O Hf O O Hf O Hf O Hf O O Hf Hf O O Hf O O Hf Hf Hf O O O O O Hf Hf Hf O O O O O O Hf O O O Hf Hf O O Hf Hf O O O O Sn Sn Sn O Ce O Sn Sn O O Ce O O O Sn O O O O O O O", "tags": "100011010110110101000100011010111101001101001011100110001101101100100010121122221211212212122221111112212112212121122112222121111212211211122212111111111111111111111111", "positions_angstrom": [[2.128, 4.026, 14.451], [0.661, 9.747, 8.044], [6.392, 0.08, 5.779], [7.056, 6.276, 7.668], [2.895, 9.223, 11.982], [6.514, 4.258, 9.432], [3.548, 4.322, 8.29], [0.289, 5.613, 13.436], [1.014, 5.761, 5.421], [6.572, 6.376, 11.954], [0.998, 7.487, 11.778], [2.032, 4.522, 5.72], [2.268, 4.547, 11.895], [6.848, 9.441, 9.776], [0.21, 8.219, 5.926], [8.704, 2.284, 9.402], [8.786, 9.761, 6.768], [3.465, 5.347, 9.517], [6.623, 9.384, 8.193], [3.448, 2.837, 8.938], [7.683, 5.137, 8.599], [2.458, 7.877, 11.21], [4.848, 4.446, 7.321], [6.923, 8.059, 5.843], [3.56, 4.6, 5.068], [7.839, 6.749, 11.025], [4.801, 4.189, 11.453], [0.083, 6.417, 7.832], [1.777, 9.786, 9.179], [8.781, 2.547, 7.793], [5.609, 4.384, 14.168], [1.95, 1.34, 15.307], [2.097, 0.142, 11.884], [6.677, 10.03, 16.001], [0.452, 0.403, 5.665], [0.37, 3.01, 12.806], [10.4, 6.648, 6.222], [6.131, 1.59, 6.346], [2.277, 8.304, 9.657], [8.967, 6.88, 12.214], [1.228, 3.154, 5.271], [1.237, 4.32, 13.123], [7.602, 1.926, 6.905], [0.953, 1.858, 6.232], [7.509, 8.087, 10.253], [5.069, 4.354, 5.714], [8.44, 5.767, 9.894], [5.501, 9.812, 10.625], [6.435, 2.034, 10.921], [2.431, 1.623, 6.841], [10.278, 2.245, 7.286], [9.554, 2.231, 13.316], [8.056, 1.538, 10.651], [3.51, 1.493, 8.033], [5.62, 2.829, 5.394], [5.017, 1.381, 7.499], [6.314, 0.957, 15.16], [6.302, 3.762, 10.957], [8.871, 6.285, 5.736], [3.546, 5.158, 11.099], [8.899, 1.582, 12.016], [7.275, 6.494, 6.077], [7.959, 0.011, 10.24], [-0.081, 7.119, 12.895], [2.263, 4.556, 7.332], [8.531, 4.134, 7.661], [3.542, 6.717, 11.626], [10.399, 9.663, 6.598], [6.222, 5.468, 5.322], [3.064, 0.186, 8.842], [7.262, 1.782, 16.268], [7.186, 9.444, 6.658], [0.465, 9.452, 16.612], [3.801, 9.981, 23.76], [3.593, 1.026, 20.123], [8.957, 7.72, 19.586], [9.038, 2.334, 21.758], [7.298, 7.54, 23.714], [7.303, 9.983, 23.763], [5.549, 3.582, 23.342], [5.752, 2.955, 19.666], [7.3, 0.923, 22.237], [2.113, 4.139, 18.237], [4.108, 7.073, 17.12], [3.799, 2.288, 23.71], [9.138, 2.4, 19.717], [3.804, 6.168, 22.236], [9.05, 10.304, 21.949], [9.311, 6.414, 18.058], [3.798, 4.731, 23.768], [9.294, 1.486, 17.849], [2.044, 2.328, 21.757], [0.304, 4.728, 23.772], [9.046, 7.582, 21.757], [5.552, 10.305, 21.945], [5.422, 1.682, 18.22], [1.648, 6.711, 17.928], [2.368, 9.313, 18.574], [2.152, 2.602, 19.685], [0.36, 1.119, 20.045], [0.315, 6.363, 20.116], [5.553, 8.833, 23.335], [5.546, 2.331, 21.754], [3.784, 5.35, 18.274], [7.299, 4.732, 23.772], [5.701, 8.222, 16.445], [10.135, 8.23, 14.041], [0.294, 2.286, 23.713], [9.048, 3.582, 23.347], [2.328, 8.151, 16.451], [5.552, 5.052, 21.952], [3.881, 9.627, 16.474], [7.3, 6.171, 22.242], [3.503, 6.447, 19.994], [7.766, 3.739, 19.222], [2.054, 8.83, 23.335], [0.304, 6.165, 22.24], [7.136, 0.351, 17.981], [8.756, 3.376, 14.196], [2.06, 7.577, 21.75], [7.293, 2.289, 23.715], [3.808, 7.538, 23.708], [9.052, 5.055, 21.96], [1.931, 7.699, 19.728], [3.8, 0.919, 22.235], [0.346, 5.172, 18.334], [0.194, 8.856, 19.78], [7.345, 1.275, 19.984], [7.945, 4.608, 16.453], [0.309, 7.536, 23.707], [5.635, 4.729, 18.52], [2.052, 5.05, 21.95], [9.051, 8.834, 23.34], [0.183, 3.68, 19.692], [2.324, 6.709, 15.18], [0.302, 9.977, 23.766], [2.152, 3.079, 16.249], [0.163, 10.302, 18.414], [2.273, 1.521, 17.93], [2.048, 10.302, 21.946], [0.299, 0.918, 22.24], [2.05, 3.581, 23.342], [3.763, 4.284, 16.458], [5.553, 7.58, 21.75], [6.717, 1.132, 13.602], [3.401, 1.095, 12.404], [0.347, 10.017, 14.612], [3.915, 0.187, 18.302], [8.909, 2.889, 16.127], [0.906, 0.345, 12.926], [4.05, 5.609, 14.645], [4.94, 9.733, 13.794], [5.38, 0.399, 12.233], [7.412, 5.522, 18.139], [5.882, 6.967, 14.949], [0.184, 3.715, 16.69], [7.385, 5.374, 13.734], [9.659, 1.188, 14.66], [7.545, 6.382, 20.084], [6.976, 7.377, 17.605], [3.468, 0.234, 14.658], [3.872, 3.65, 19.852], [1.284, 0.149, 10.488], [8.657, 9.556, 18.587], [2.172, 9.202, 14.675], [7.491, 4.029, 11.989], [4.805, 1.492, 15.443], [5.642, 9.614, 18.434]]}, "run_times": ["melt and quench of 2 cells with the learned potential PET-MAD, 64 runs (168 atoms): 2,030 to 7,468 s each on 4 vCPUs (AMD EPYC, Intel Xeon).", "r²SCAN relaxation, 128 runs (168 atoms): 374 to 7,427 s each on 16 vCPUs (AMD EPYC, Intel Xeon).", "HSE06 single point, 3 runs (168 atoms): 549 to 1,929 s each on 16 vCPUs (AMD EPYC, Intel Xeon)."]}